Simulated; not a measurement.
{"formula": "CaCu10In", "space_group": "Pmmm", "property": "plasma frequency and Fermi velocity", "method": {"name": "r²SCAN", "program": "The DFT code and BoltzTraP2 26.3.1", "known_error": "In our tests on 28 metals, its plasma frequencies missed the measured ones by 13% in the median and were mostly too high, most of all in the magnets Fe and FeSn, at 1.7 and 2.6 times the measured."}, "notes": ["BoltzTraP2 interpolated the bands from 3696 irreducible k-points. The sums over the Fermi surface are at 300 K, without spin–orbit coupling. The plasma frequency is Drude's, unscreened. All electrons are taken to have one mean free path λ, which isn't calculated. Correlations that make electrons heavier are left out."], "values": {"plasma_frequency_eV": 5.78, "rms_fermi_velocity_1e5_m_per_s": 7.39, "resistivity_times_mean_free_path_1e-16_ohm_m2": 11.5, "lowest_plasma_frequency_eV": 5.39, "highest_plasma_frequency_eV": 6.34, "resistivity_times_mean_free_path_along_best_axis_1e-16_ohm_m2": 9.9, "resistivity_times_mean_free_path_along_worst_axis_1e-16_ohm_m2": 13.0}, "structure": {"cell": {"a": 4.055, "b": 4.923, "c": 8.576}, "sites": [["Ca", "1a", 0, 0, 0], ["Cu", "1d", 0.5, 0, 0.5], ["Cu", "1f", 0.5, 0.5, 0], ["Cu", "2q", 0, 0, 0.3432], ["Cu", "2r", 0, 0.5, 0.1802], ["Cu", "4v", 0.5, 0.2497, 0.2522], ["In", "1g", 0, 0.5, 0.5]], "relaxed_in": "r²SCAN", "starting_structure": "a calculated one from the Alexandria database"}, "ground_state": {"method": "r²SCAN", "program": "dft", "energy_above_hull_meV_per_atom": 70, "magnetic_order": "none"}, "notes_on_the_results": {"notes": ["The plasma frequency is 6.34 eV along a, 5.56 along b and 5.39 along c, with a root mean square of 5.78. On their own k-mesh, these sums have 0.33 states per eV and atom at the Fermi level.", "The resistivity times λ is 9.90 × 10⁻¹⁶ Ω m² along a, 12.1 along b and 13.0 along c, with a harmonic mean of 11.5."]}, "run_times": {"this_property": ["r²SCAN single point with band energies, 15 runs (12 atoms, 252 k-points): from 12 s (bands at 90 k-points) to 85 s (bands at 531 k-points) on 16 vCPUs, summing to 8.3 min.", "BoltzTraP2, band interpolation and Boltzmann transport, 4 runs (12 atoms): from 10 s (7 bands, 90 irreducible k-points) to 22 s (8 bands, 1,368 irreducible k-points) on 4 vCPUs (Intel Xeon), summing to 54 s.", "BoltzTraP2, band interpolation and Boltzmann transport (12 atoms, 8 bands, 3,696 irreducible k-points): 54 s on 32 vCPUs (Intel Xeon).", "Together these used 2.8 vCPU-hours."]}}